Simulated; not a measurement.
{"formula": "Ti3Ir2Sn3", "space_group": "P-62m", "property": "orbital make-up of the electronic states", "method": {"name": "r²SCAN, with Löwdin's projections of the states", "program": "our DFT code", "known_error": "In our tests on 61 crystals, our DFT code and VASP agreed within 0.05 eV on a centre and 1 point on a share nine times in ten, but another choice of orbitals often changes a share by 10 to 60% of itself, and typically moves a centre by 0.1 eV, or by 0.3 for an early metal's d and 0.7 for a metal's p."}, "notes": ["Our DFT code projects the states on free atoms' orbitals, made orthogonal by Löwdin's method, and our own script averages over energy, so counts and shares are approximate.", "A shell's centre is the mean energy of the middle 80% of its filled states, over all its element's atoms, and its marks are the means around their 10% and 90% points. Its count includes its share of the bonds, so a formally empty shell has one too.", "Energies are from the Fermi level, and states are counted down to −12 eV, or −17 for Ti 3d, Sn 5s and Sn 5p. A shell may have gaps between its marks, so its centre is a mean and needn't be a level. Weight in a distant band can pull a mark far out, and the centre too.", "Densities of states are of both spins, and are converged to about 5%, except beside narrow peaks and in dips. Those at the Fermi level are averaged over about 0.1 eV, so beside a steep edge they take in its tail.", "The rest of the states lies in shells that aren't named, such as most elements' outer s, or in no orbital, as between the atoms. Most metals' empty p shells aren't projected on, so their neighbours' counts and shares take in part of that weight.", "These states are calculated without spin–orbit coupling, which would split Ir 5d and Sn 5p."], "caution": "The crystal's structure or ground state is in some doubt; see the notes after the results.", "structure": {"cell": {"a": 7.441, "c": 2.976}, "sites": [["Ti", "3f", 0.3869, 0, 0], ["Ir", "2d", "1/3", "2/3", 0.5], ["Sn", "3g", 0.7434, 0, 0.5]], "relaxed_in": "r²SCAN", "starting_structure": "a calculated one from the Alexandria database"}, "values": {"filled_shells": {"Ti 3d": {"electrons_per_atom": 2.9, "centre_eV": -2.21, "lower_mark_eV": -5.2, "upper_mark_eV": -0.3}, "Ir 5d": {"electrons_per_atom": 8.0, "centre_eV": -3.23, "lower_mark_eV": -4.9, "upper_mark_eV": -1.6}, "Sn 5s": {"electrons_per_atom": 1.4, "centre_eV": -8.15, "lower_mark_eV": -10.6, "upper_mark_eV": -3.0}, "Sn 5p": {"electrons_per_atom": 2.9, "centre_eV": -3.78, "lower_mark_eV": -7.7, "upper_mark_eV": -1.1}}, "states_at_the_fermi_level_per_eV_per_atom": 0.57, "mean_states_per_eV_per_atom_in_ranges_from_the_fermi_level": {"−1.5 to 0 eV": 0.57, "−0.3 to 0 eV": 0.66, "0 to 0.3 eV": 0.53, "0 to 1.5 eV": 0.98}, "shares_at_the_fermi_level_percent": {"Ti 3d": 61, "Sn 5p": 16, "Ir 5d": 15, "Sn 5s": 3, "the rest": 5}, "states_at_the_fermi_level_per_eV_per_atom_of_its_element": {"Ti 3d": 0.93, "Ir 5d": 0.35, "Sn 5s": 0.047, "Sn 5p": 0.24}}, "ground_state": {"method": "r²SCAN", "program": "our DFT code", "energy_above_hull_meV_per_atom": 79, "magnetic_order": "ferrimagnetic", "kind_of_order_is_decided_in_this_method": false}, "notes_on_the_results": {"notes": ["Within 1.5 eV of the Fermi level the density of states, per eV and atom and averaged over about 0.1 eV, is highest (1.83) at +1.30 eV. Within 1.5 eV of the Fermi level it is lowest (0.37) at −0.70 eV.", "The remaining notes are on the crystal's structure and ground state.", "The magnetic order is undecided, since most of the net moment is that of Ti spins, alone or in chains or layers, on which the other spins' couplings largely cancel, and no order was obtained that differs only in that these alternate. DFT often gives a metal weak moments that the real one lacks, so this one's may not be real."]}, "run_times": {"this_property": ["Our DFT code, r²SCAN single point with density of states (8 atoms, 432 k-points, 2,200-point k-mesh for the density of states, spin-polarised): 94 s on 16 vCPUs (AMD EPYC)."]}}